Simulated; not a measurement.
{"formula": "BaInGa2Ge", "space_group": "Imm2", "property": "plasma frequency and Fermi velocity", "method": {"name": "r²SCAN", "program": "The DFT code and BoltzTraP2 26.3.1", "known_error": "In our tests on 28 metals, its plasma frequencies missed the measured ones by 13% in the median and were mostly too high, most of all in the magnets Fe and FeSn, at 1.7 and 2.6 times the measured."}, "notes": ["BoltzTraP2 interpolated the bands from 308 irreducible k-points. The sums over the Fermi surface are at 300 K, without spin–orbit coupling. The plasma frequency is Drude's, unscreened. All electrons are taken to have one mean free path λ, which isn't calculated. Correlations that make electrons heavier are left out."], "values": {"plasma_frequency_eV": 4.49, "rms_fermi_velocity_1e5_m_per_s": 9.1, "resistivity_times_mean_free_path_1e-16_ohm_m2": 24.2, "lowest_plasma_frequency_eV": 1.91, "highest_plasma_frequency_eV": 5.73, "resistivity_times_mean_free_path_along_best_axis_1e-16_ohm_m2": 14.9, "resistivity_times_mean_free_path_along_worst_axis_1e-16_ohm_m2": 97.2}, "structure": {"cell": {"a": 4.752, "b": 4.917, "c": 10.558}, "sites": [["Ba", "2a", 0, 0, 0], ["In", "2b", 0, 0.5, 0.2482], ["Ga", "2a", 0, 0, 0.3683], ["Ga", "2b", 0, 0.5, 0.7426], ["Ge", "2a", 0, 0, 0.6111]], "relaxed_in": "r²SCAN", "starting_structure": "a calculated one from the Alexandria database"}, "ground_state": {"method": "r²SCAN", "program": "dft", "energy_above_hull_meV_per_atom": 71, "magnetic_order": "none"}, "notes_on_the_results": {"notes": ["The plasma frequency is 5.73 eV along b, 4.90 along a and 1.91 along c, with a root mean square of 4.49. On their own k-mesh, these sums have 0.23 states per eV and atom at the Fermi level.", "The resistivity times λ is 14.9 × 10⁻¹⁶ Ω m² along b, 21.6 along a and 97.2 along c, with a harmonic mean of 24.2."]}, "run_times": {"this_property": ["r²SCAN single point with band energies (5 atoms, 432 k-points, bands at 110 k-points): 27 s on 4 vCPUs (AMD EPYC).", "r²SCAN single point with band energies, 2 runs (5 atoms, 432 k-points): 10 s (bands at 320 k-points) and 15 s (bands at 308 k-points) on 16 vCPUs (AMD EPYC).", "BoltzTraP2, band interpolation and Boltzmann transport, 2 runs (5 atoms, 4 bands): 8 s (110 irreducible k-points) and 9 s (308 irreducible k-points) on 4 vCPUs (Intel Xeon).", "Together these used 9.6 vCPU-minutes."]}}